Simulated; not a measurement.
{"formula": "Ca4SbI5", "space_group": "C2/m", "property": "Mössbauer parameters", "of": {"nucleus": "121Sb"}, "method": {"name": "r²SCAN+rVV10", "program": "dft", "known_error": "In our tests its isomer shifts missed 16 measured ones by 0.5 mm/s on average, and its quadrupole couplings missed 83 measured ones of various elements, three of them Sb's, by 10% in the median."}, "notes": ["The parameters are for atoms at rest. Velocities are for the γ ray of 37.13 keV. The coupling is eQVzz, for the ground level's tabulated quadrupole moment Q of −543 mb (Stone, IAEA, INDC(NDS)-0833, 2021).", "The isomer shift is against InSb, from the density at the nucleus by a straight line that is fitted to the measured shifts of 16 sites. In our tests that line put InSb itself at +0.47 mm/s, and not at zero. How well it ranks similar crystals hasn't been tested.", "Spin–orbit coupling is left out, which can move the gradients at and beside Sb and I. In our tests it moved some heavy elements' by next to nothing, and Bi's in Bi₂Se₃ by over half.", "Where the asymmetry is near 1, the signs and Vzz's axis say little.", "The remaining notes are on the crystal's structure and ground state.", "The gap of a halide in r²SCAN+rVV10 is typically 25 to 35% too narrow, by our tests."], "structure": {"cell": {"a": 19.523, "b": 4.499, "c": 8.879, "beta": 104.1}, "sites": [["Ca", "4i", 0.1616, 0, 0.0948], ["Ca", "4i", 0.4963, 0, 0.7616], ["Sb", "2a", 0, 0, 0], ["I", "2c", 0, 0, 0.5], ["I", "4i", 0.3308, 0, 0.1599], ["I", "4i", 0.3296, 0, 0.6576]], "relaxed_in": "r²SCAN+rVV10", "starting_structure": "a calculated one from the Alexandria database"}, "values": {"sites": {"Sb": {"isomer_shift_mm_per_s": 1.73, "quadrupole_coupling_mm_per_s": -0.71, "Vzz_1e21_V_per_m2": 1.62, "asymmetry": 0.9, "Vzz_axis": "at 54° to its shortest bond (to Ca)"}}}, "ground_state": {"method": "r²SCAN+rVV10", "program": "dft", "energy_above_hull_meV_per_atom": 6, "magnetic_order": "none"}, "notes_on_the_results": {"notes": ["By Löwdin's projections, Sb's valence shell holds 1.57 s and 4.39 p electrons, of which the p orbital along the axis of Vzz holds 1.47 electrons, and the two across it 1.46 each on average. These counts move charge from anions to cations, so they compare only between sites with like neighbours, and to about 0.03 electron. In our tests an imbalance of under 0.2 electron followed the gradient poorly. In a few test crystals an s electron was worth about −19 mm/s of shift, and a p electron +1."]}, "run_times": {"this_property": ["r²SCAN+rVV10 single point with electric field gradients (10 atoms, 120 k-points): 15 s on 16 vCPUs (Intel Xeon).", "r²SCAN+rVV10 single point (10 atoms, 120 k-points): 26 s on 16 vCPUs (Intel Xeon).", "Together these used 11 vCPU-minutes."]}}